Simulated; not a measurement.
{"formula": "KTlFe2Cl8", "space_group": "C2/m", "property": "altermagnetism and spin splitting", "method": {"name": "r²SCAN+U+rVV10 (U = 2.5 eV on Fe)", "program": "dft", "known_error": "Its classing of a given order agreed with a second analysis for all 137 antiferromagnets in our tests, so it is as sure as the calculated order and structure."}, "notes": ["These values belong to the calculated collinear order, which may well not be the real one, and another order would have others.", "In the calculated order, spins are parallel out to 5.28 Å, and opposed in half of the Fe–Fe pairs at 6.10 Å and in 3/4 at 7.16 Å. The real crystal's pattern can be another.", "The values leave out spin–orbit coupling.", "The remaining notes are on the crystal's structure and ground state.", "In our tests on five chlorides and bromides, the gap in r²SCAN with a U was up to 1.5 eV too narrow.", "r²SCAN+U+rVV10 can choose the wrong magnetic order, or give one to a crystal that really has none."], "caution": "The crystal's structure or ground state is in some doubt; see the notes after the results.", "structure": {"cell": {"a": 9.877, "b": 7.161, "c": 10.2, "beta": 89.22}, "sites": [["K", "2a", 0, 0, 0], ["Tl", "2c", 0, 0, 0.5], ["Fe", "4i", 0.4337, 0, 0.7516], ["Cl", "4i", 0.3186, 0, 0.9383], ["Cl", "4i", 0.3228, 0, 0.5654], ["Cl", "8j", 0.0651, 0.2492, 0.752]], "relaxed_in": "r²SCAN+U+rVV10 (U = 2.5 eV on Fe)", "starting_structure": "a calculated one from the Alexandria database"}, "values": {"is_altermagnet": false, "largest_spin_moment_within_a_sphere_μB": 3.9}, "ground_state": {"method": "r²SCAN+U+rVV10", "program": "dft", "energy_above_hull_meV_per_atom": 30, "magnetic_order": "antiferromagnetic"}, "notes_on_the_results": {"notes": ["It isn't an altermagnet, since a translation takes one spin's atoms to the other's, which makes the two spins' bands the same at every k-point. None of the orders that were searched is one.", "The remaining notes are on the crystal's structure and ground state.", "The crystal's relaxation moved far from the starting structure."]}}